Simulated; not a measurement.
{"formula": "C32H30Si2", "space_group": "P-1", "property": "Bader charges", "method": {"name": "r²SCAN+rVV10, with Bader's analysis of an all-electron density by linearised augmented plane waves (LAPW), on the structure that was relaxed by PAW", "program": "dft", "known_error": "We give no figure for the error by LAPW, which is used since the crystal has a C–C bond under 1.3 Å. How the electrons of a short C–C bond, triple or double, are divided between its two carbons is sensitive to the method and the basis, so those carbons' own charges are less sure than an element's mean."}, "notes": ["Sites are numbered by element in the order of the structure's list, and are given only where an element's atoms differ by 0.05 e or more.", "A Bader charge is not an oxidation state: in a salt it's usually smaller, and in an alloy it also counts how the atoms share the space.", "Our own script averages the atoms' charges, and gives any maximum of the density on a bond between two like atoms of a non-metal or metalloid to those atoms."], "caution": "The crystal's structure or ground state is in some doubt; see the notes after the results.", "structure": {"cell": {"a": 5.713, "b": 9.957, "c": 11.583, "alpha": 75.75, "beta": 77.11, "gamma": 85.03}, "sites": [["Si", "2i", 0.1021, 0.2656, 0.3818], ["C", "2i", 0.0034, 0.86, 0.8143], ["C", "2i", 0.005, 0.9293, 0.9064], ["C", "2i", 0.0132, 0.1961, 0.266], ["C", "2i", 0.1618, 0.9581, 0.081], ["C", "2i", 0.1673, 0.8865, 0.986], ["C", "2i", 0.1646, 0.671, 0.5177], ["C", "2i", 0.1812, 0.4171, 0.881], ["C", "2i", 0.1853, 0.3452, 0.7885], ["C", "2i", 0.2658, 0.1227, 0.4728], ["C", "2i", 0.3186, 0.4063, 0.3039], ["C", "2i", 0.3234, 0.9143, 0.159], ["C", "2i", 0.3332, 0.7756, 0.9749], ["C", "2i", 0.3353, 0.378, 0.9588], ["C", "2i", 0.3449, 0.2374, 0.7754], ["C", "2i", 0.4874, 0.8049, 0.1472], ["C", "2i", 0.4931, 0.7333, 0.0523], ["H", "2i", 0.0548, 0.5038, 0.8891], ["H", "2i", 0.0566, 0.3748, 0.7299], ["H", "2i", 0.1063, 0.6342, 0.4474], ["H", "2i", 0.1503, 0.0413, 0.5335], ["H", "2i", 0.2582, 0.4838, 0.231], ["H", "2i", 0.2634, 0.586, 0.5678], ["H", "2i", 0.2884, 0.7545, 0.4714], ["H", "2i", 0.321, 0.9688, 0.2296], ["H", "2i", 0.3554, 0.1661, 0.5288], ["H", "2i", 0.3536, 0.4603, 0.3695], ["H", "2i", 0.3361, 0.722, 0.9036], ["H", "2i", 0.3307, 0.4309, 0.0307], ["H", "2i", 0.344, 0.1796, 0.7074], ["H", "2i", 0.4063, 0.0756, 0.4127], ["H", "2i", 0.4903, 0.3617, 0.2642]], "relaxed_in": "r²SCAN+rVV10", "starting_structure": "a measured one from the Crystallography Open Database"}, "values": {"mean_charges_e": {"Si": 2.98, "C": -0.2, "H": 0.02}, "charges_of_unlike_sites_e": {"C1": -0.55, "C2": 0.08, "C3": -0.44, "C4": 0.01, "C5": 0.01, "C6": -0.75, "C7": -0.02, "C8": -0.01, "C9": -0.74, "C10": -0.75, "C11": -0.01, "C12": -0.01, "C13": -0.02, "C14": -0.01, "C15": -0.01, "C16": -0.01}, "mean_basin_volumes_Å3": {"Si": 4.4, "C": 12.0, "H": 7.2}}, "ground_state": {"method": "r²SCAN+rVV10", "program": "dft", "energy_above_hull_meV_per_atom": 170, "magnetic_order": "none"}, "notes_on_the_results": {"notes": ["The basins leave out 2% of the cell, where the density is under 0.001 electrons per bohr³.", "The remaining notes are on the crystal's structure and ground state.", "In our tests on crystals of molecules, so narrow a gap in r²SCAN+rVV10 was typically 25 to 40% narrower than HSE06's, which may itself be too narrow."]}, "run_times": {"this_property": ["r²SCAN+rVV10 all-electron LAPW single point with Bader charges (64 atoms, 72 k-points): 7.5 min on 16 vCPUs (Intel Xeon)."]}}